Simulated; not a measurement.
{"formula": "HgCd5Br12", "space_group": "C2/m", "property": "Bader charges", "method": {"name": "r²SCAN+rVV10, with Bader's analysis of the density", "program": "our DFT code", "known_error": "In our tests on over 100 crystals, our DFT code's and VASP's mean charges of an element differed by 0.01 e in the median, and by about 0.3 e at most, in perchlorates, where our DFT code's match a calculation with all the electrons."}, "notes": ["Sites are numbered by element in the order of the structure's list, and are given only where an element's atoms differ by 0.05 e or more.", "A Bader charge is not an oxidation state: in a salt it's usually smaller, and in an alloy it also counts how the atoms share the space.", "Our own script averages the atoms' charges, and gives any maximum of the density on a bond between two like atoms of a non-metal or metalloid to those atoms.", "The values leave out spin–orbit coupling.", "The remaining notes are on the crystal's structure and ground state.", "The gap of a halide in r²SCAN+rVV10 is typically 25 to 35% too narrow, by our tests.", "With spin–orbit coupling a gap in r²SCAN+rVV10 is usually too narrow, so it needn't be nearer the real one than the gap without."], "structure": {"cell": {"a": 6.909, "b": 11.968, "c": 12.767, "beta": 100.38}, "sites": [["Hg", "2a", 0, 0, 0], ["Cd", "2d", 0, 0.5, 0.5], ["Cd", "4g", 0, 0.3333, 0], ["Cd", "4h", 0, 0.1665, 0.5], ["Br", "4i", 0.1251, 0, 0.3754], ["Br", "4i", 0.296, 0, 0.8742], ["Br", "8j", 0.1253, 0.3333, 0.3757], ["Br", "8j", 0.211, 0.169, 0.1259]], "relaxed_in": "r²SCAN+rVV10", "starting_structure": "a calculated one from the Alexandria database"}, "values": {"mean_charges_e": {"Hg": 0.77, "Cd": 1.08, "Br": -0.51}, "charges_of_unlike_sites_e": {"Br1": -0.54, "Br2": -0.49, "Br3": -0.54, "Br4": -0.49}, "mean_basin_volumes_Å3": {"Hg": 20.7, "Cd": 16.9, "Br": 34.4}}, "ground_state": {"method": "r²SCAN+rVV10", "program": "our DFT code", "energy_above_hull_meV_per_atom": 4, "magnetic_order": "none"}, "run_times": {"this_property": ["Our DFT code, r²SCAN+rVV10 single point with Bader charges (18 atoms, 105 k-points): 26 s on 16 vCPUs (Intel Xeon)."]}}